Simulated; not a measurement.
{"formula": "MgFeVO4", "space_group": "P4_1", "property": "a calculation that gave no result", "of": {"calculation": "magnetocrystalline anisotropy", "settings": {"functional": "r2SCAN", "self-consistent": false}}, "method": {"name": "magnetocrystalline anisotropy, for the crystal as relaxed in r²SCAN+U (U = 2.5 eV on Fe and 1 eV on V)", "program": "dft"}, "notes": ["The remaining notes are on the crystal's structure and ground state.", "In our tests on oxides, the gap in r²SCAN with a U missed measured ones by 0.5 eV on average, and was about as often too wide as too narrow.", "r²SCAN+U can choose the wrong magnetic order, or give one to a crystal that really has none.", "With a U, an order of the d orbitals can distort a crystal far more than it really does."], "structure": {"cell": {"a": 5.987, "c": 8.391}, "sites": [["Mg", "4a", 0.2466, 0.2501, 0], ["Fe", "4a", 0.0015, 0.2514, 0.6219], ["V", "4a", 0.2524, 0.4994, 0.3768], ["O", "4a", 0.0195, 0.2477, 0.3835], ["O", "4a", 0.0251, 0.7441, 0.3667], ["O", "4a", 0.247, 0.486, 0.6134], ["O", "4a", 0.2557, 0.5201, 0.1361]], "relaxed_in": "r²SCAN+U (U = 2.5 eV on Fe and 1 eV on V)", "starting_structure": "a calculated one from the Open Quantum Materials Database"}, "ground_state": {"method": "r²SCAN+U", "program": "dft", "energy_above_hull_meV_per_atom": 15, "magnetic_order": "ferrimagnetic"}, "notes_on_the_results": {"notes": ["The anisotropy is not settled, since the spins' response to spin–orbit coupling comes out unstable. An unstable response may be the method's fault, or the calculated collinear order may be no minimum.", "The remaining notes are on the crystal's structure and ground state.", "The crystal's structure is within 0.1 Å of space group P4_122.", "The crystal's relaxation began in space group P4_122 with 28 atoms in the primitive cell, and didn't keep that symmetry."]}, "run_times": {"this_calculation": ["r²SCAN single point with force-theorem magnetic anisotropy, stopped by an error, 3 runs (28 atoms, 64 k-points, spin-polarised): 58 s to 2.4 min each on 16 vCPUs (AMD EPYC), summing to 4.6 min."]}}